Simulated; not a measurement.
{"formula": "Ca7CuPt2O12", "space_group": "C2", "property": "effective masses", "method": {"name": "r²SCAN without spin–orbit coupling or phonons, as the bare bands' conductivity masses, averaged over each edge's carriers at 300 K", "program": "The DFT code and BoltzTraP2 26.3.1", "known_error": "We have no test on magnets or on bands as narrow as its electrons' and holes', whose masses depend strongly on the functional, and whose real carriers often hop as small polarons."}, "notes": ["A carrier's mass is the harmonic mean over directions.", "The distance to the next band is the least at one k-point, among the states within 0.1 eV of the edge.", "A density-of-states mass is that of one band with both spins which would hold as many carriers.", "Spin–orbit coupling on its heavy atoms can change the masses markedly.", "The moments are held in their order, which a real crystal may have lost at 300 K. Another order, even of nearly the same energy, can halve or double a heavy mass.", "Values are capped at 50 mₑ. A heavier mass is only rough, and the interpolation's noise can make it far too light.", "Coordinates of k are in the reciprocal axes of the conventional cell.", "The remaining notes are on the crystal's structure and ground state.", "r²SCAN binds monovalent Cu in oxides too weakly against divalent Cu and the metal, by about 0.1 eV for each Cu atom in our test against measurement. So it makes Cu₂O unstable against CuO and Cu, though the real one is stable.", "r²SCAN can choose the wrong magnetic order, or give one to a crystal that really has none."], "caution": "Some of these results are doubtful; see the notes after them.", "values": {"electron_mass_mₑ": 9.5, "electron_masses_by_direction_mₑ": {"at 2° from c": 3.6, "at 2° from the normal to the bc plane": 32, "along b": "over 50"}, "electron_density_of_states_mass_mₑ": 7.1, "effective_density_of_conduction_states_at_300_K_per_cm3": 4.8e+20, "conduction_bottom_at": "zone-boundary point k = (0, 1, 0)", "distance_to_the_next_conduction_band_of_its_spin_eV": 1.49, "distance_to_the_conduction_bottom_of_the_other_spin_eV": 1.54, "hole_mass_mₑ": 3.8, "hole_masses_by_direction_mₑ": {"along b": 3.0, "at 43° from the normal to the ab plane": 3.9, "at 43° from a": 4.8}, "hole_density_of_states_mass_mₑ": 4.2, "effective_density_of_valence_states_at_300_K_per_cm3": 2.2e+20, "valence_top_at": "zone-boundary point k = (0.5, 0.5, −0.5)", "distance_to_the_next_valence_band_of_its_spin_eV": 0.04, "distance_to_the_valence_top_of_the_other_spin_eV": 0.03}, "structure": {"cell": {"a": 9.145, "b": 9.311, "c": 6.487, "beta": 91.1}, "sites": [["Ca", "2a", 0, 0, 0], ["Ca", "2a", 0, 0.3582, 0], ["Ca", "2b", 0, 0.2104, 0.5], ["Ca", "4c", 0.1808, 0.6836, 0.1341], ["Ca", "4c", 0.1867, 0.5415, 0.6322], ["Cu", "2b", 0, 0.8036, 0.5], ["Pt", "4c", 0.246, 0.8693, 0.75], ["O", "4c", 0.0641, 0.4741, 0.3034], ["O", "4c", 0.0557, 0.7645, 0.793], ["O", "4c", 0.1359, 0.0518, 0.6868], ["O", "4c", 0.1372, 0.1878, 0.1822], ["O", "4c", 0.2131, 0.8038, 0.456], ["O", "4c", 0.2375, 0.4274, 0.9505]], "relaxed_in": "r²SCAN", "starting_structure": "a measured one from the Crystallography Open Database"}, "ground_state": {"method": "r²SCAN", "program": "dft", "energy_above_hull_meV_per_atom": 15, "magnetic_order": "ferromagnetic", "kind_of_order_is_decided_in_this_method": false}, "notes_on_the_results": {"notes": ["Electrons, whose edge lies at the zone-boundary point k = (0, 1, 0): 3.65 mₑ at 2° from c, 32.5 at 2° from the normal to the bc plane and 87 along b, with a harmonic mean of 9.50. Their density-of-states mass, that of one band with both spins which would hold as many carriers as all their valleys do, is 7.15 mₑ. At the edge's own wavevector, the next band of its spin lies 1.66 eV higher. Among the states within 0.1 eV of the edge, that vertical distance falls to about 1.49 eV. The other spin's edge lies about 1.54 eV higher.", "HSE06 puts the valence top at zone-boundary point k = (0, 1, 0), so the holes' masses may differ from these.", "The gap of these bands, 1.29 eV, is well under HSE06's, 3.18, but HSE06 can overstate the gaps of such compounds, so either may be the nearer.", "The remaining notes are on the crystal's structure and ground state.", "The magnetic order is undecided, since the lowest states are too close to rank with confidence.", "The gap depends on the order: in r²SCAN and on the same k-points, another state, with opposed spins and no net moment, has a gap that is 0.10 eV wider.", "Without a U, the gap in r²SCAN of a compound with moments on an open d shell can be several times too narrow."]}, "run_times": {"this_property": ["r²SCAN single point with band energies, 5 runs (22 atoms, 128 k-points, spin-polarised): from 41 s (bands at 63 k-points) to 96 s (bands at 320 k-points) on 16 vCPUs (AMD EPYC), summing to 6.3 min.", "BoltzTraP2, band interpolation and Boltzmann transport (22 atoms, 11 bands, 551 irreducible k-points): 8 s on 4 vCPUs (AMD EPYC).", "Together these used 1.7 vCPU-hours."]}}